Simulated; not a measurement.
{"formula": "CsRbPaBr6", "space_group": "P-31c", "property": "Bader charges", "method": {"name": "r²SCAN+rVV10, with Bader's analysis of the density", "program": "our DFT code", "known_error": "In our tests on over 100 crystals, our DFT code's and VASP's mean charges of an element differed by 0.01 e in the median, and by about 0.3 e at most, in perchlorates, where our DFT code's match a calculation with all the electrons."}, "notes": ["A Bader charge is not an oxidation state: in a salt it's usually smaller, and in an alloy it also counts how the atoms share the space.", "Our own script averages the atoms' charges, and gives any maximum of the density on a bond between two like atoms of a non-metal or metalloid to those atoms.", "The values leave out spin–orbit coupling.", "The remaining notes are on the crystal's structure and ground state.", "Few compounds of Pa have been made, so a missing competing phase is likelier than usual.", "A partly filled 5f shell has several states in r²SCAN, and a calculation can end in one that is up to 0.1 eV per atom above the lowest, with another gap and another ranking of the magnetic orders.", "r²SCAN puts the filled 5f levels of protactinium too high and the empty ones too low, so the real gap may be much wider than r²SCAN's, as it was by 1.5 to 2 eV in our tests of three dioxides.", "With spin–orbit coupling a gap in r²SCAN+rVV10 is usually too narrow, so it needn't be nearer the real one than the gap without.", "r²SCAN+rVV10 can choose the wrong magnetic order, or give one to a crystal that really has none."], "caution": "The crystal's structure or ground state is in some doubt; see the notes after the results.", "structure": {"cell": {"a": 8.647, "c": 11.716}, "sites": [["Cs", "2c", "1/3", "2/3", 0.25], ["Rb", "2b", 0, 0, 0], ["Pa", "2d", "2/3", "1/3", 0.25], ["Br", "12i", 0.072, 0.3946, 0.6141]], "relaxed_in": "r²SCAN+rVV10", "starting_structure": "a calculated one from the Alexandria database"}, "values": {"mean_charges_e": {"Cs": 0.87, "Rb": 0.87, "Pa": 2.33, "Br": -0.68}, "mean_basin_volumes_Å3": {"Cs": 41.8, "Rb": 29.3, "Pa": 20.7, "Br": 43.0}}, "ground_state": {"method": "r²SCAN+rVV10", "program": "our DFT code", "energy_above_hull_meV_per_atom": 66, "magnetic_order": "ferromagnetic", "kind_of_order_is_decided_in_this_method": false}, "notes_on_the_results": {"notes": ["The basins leave out 8% of the cell, where the density is under 0.001 electrons per bohr³.", "The remaining notes are on the crystal's structure and ground state.", "The ground state's moments on protactinium are the spins alone, without the orbital moments that spin–orbit coupling brings. The real moments on protactinium, and their order, may be quite different, or they may vanish.", "The magnetic order is undecided, since the lowest states are too close to rank with confidence. The spins lie 7.7 Å or more apart and hardly couple, so they would be paramagnetic at all but the lowest temperatures."]}, "run_times": {"this_property": ["Our DFT code, r²SCAN+rVV10 single point with Bader charges (18 atoms, 81 k-points, spin-polarised): 47 s on 16 vCPUs (Intel Xeon)."]}}